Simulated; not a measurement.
{"formula": "AgAuTeSe3", "space_group": "P2_1/m", "property": "point defect", "of": {"defect": "interstitial H"}, "method": {"name": "HSE06 supercell at one k-point, with the atoms held where r²SCAN+rVV10 left them after a search in PBEsol, and corrected for its size", "program": "VASP 6.6.1, with our DFT code for the band gap and the permittivities, and pydefect 0.10.1 for the correction", "known_error": "Hydrogen's levels were 0.09 eV from measured ones on average in eight semiconductors; those tests had no host whose gap r²SCAN closes."}, "notes": ["Charges from +3 to −1 were calculated, in a supercell of 48 atoms whose images lie 11.6 Å apart. There, at one mean-value k-point, away from Γ, VASP relaxed 19 defect structures with PBEsol, and then, with r²SCAN+rVV10, the best at each charge that the defect held. A relaxation stops, often at its first step in the second functional, once it is predicted to gain under 4 meV more in the first or 8 meV in the second, and that gain is counted. One that runs out of steps may have up to 50 meV left. The size correction (after Kumagai and Oba) uses a static permittivity of 11 to 28 by axis, from our DFT code's perturbation theory with r²SCAN. That functional gives this crystal next to no gap, so the permittivity is a rough one, from a coarse k-mesh that avoids the points of high symmetry, and with the response to a field in HSE06.", "A shallow level's depth isn't the hybrid's own, since the model takes its mass and permittivity from the study in r²SCAN.", "The remaining notes are on the crystal's structure and ground state.", "r²SCAN+rVV10 puts Cu's and Ag's filled d levels too high, so such a compound's gap is typically 0.6 to 1.1 eV too narrow, and can close."], "caution": "Some of these results are doubtful; see the notes after them.", "structure": {"cell": {"a": 4.437, "b": 7.856, "c": 8.646, "beta": 96.69}, "sites": [["Ag", "2e", 0.4893, 0.25, 0.6482], ["Au", "2a", 0, 0, 0], ["Te", "2e", 0.3828, 0.25, 0.9502], ["Se", "2e", 0.3977, 0.25, 0.35], ["Se", "4f", 0.0628, 0.0102, 0.2923]], "relaxed_in": "r²SCAN+rVV10", "starting_structure": "a calculated one, made by putting other elements into a structure from the Materials Project or the Crystallography Open Database and relaxing it with the learned potential PET-OMat"}, "values": {"host_band_gap_eV": 0.22, "stable_charges": [1, 0], "transition_levels": [{"charges": "+1/0", "above_valence_band_eV": 0.2, "below_conduction_band_eV": 0.02, "kind": "shallow donor"}]}, "ground_state": {"method": "r²SCAN+rVV10", "program": "our DFT code", "energy_above_hull_meV_per_atom": 36, "magnetic_order": "none"}, "notes_on_the_results": {"notes": ["VASP then ran HSE06 on three of the defect's structures and on the perfect cell, with the atoms held. Those are the states that were stable in r²SCAN or might become so, and the hybrid hasn't tested any other charge. The valence-band top is the perfect cell's highest level, moved by r²SCAN's step from its k-point to the true top, and the gap of 0.2 eV is HSE06's by our DFT code. Spin–orbit coupling is left out, and may narrow that gap by up to a few tenths of an eV.", "As the Fermi level rises through the gap, the defect's charge goes from +1 to 0. (+1/0) is shallow: no deeper state of its electron was found, and a hydrogen-like model with a calculated band mass of 0.39 free-electron masses binds it by roughly 0.02 eV. No negative state was found to be stable in the gap.", "Counting from the valence-band top, the study from r²SCAN+rVV10's energies, in the same gap, has (+1/0) shallow, about 0.02 eV from the conduction-band bottom by a hydrogen-like model.", "At a charge of +1, it has 1 Se at 1.52 Å.", "These further numbers aren't settled. Another state at a charge of 0 isn't counted, since a carrier has a wide orbital, which in so small a cell gains too much by exchange with itself. If it is counted, then by HSE06's own states, at +1 and 0, (+1/0) lies 0.41 eV inside the conduction band. The energy of so spread an electron depends on the cell. At its one k-point, the perfect crystal's lowest empty level lies 0.67 eV above the conduction-band bottom, and the electron gains up to 0.11 eV by exchange with itself.", "Only its likeliest places were calculated, so a lower one may have been missed. With so narrow a gap in r²SCAN the bands are far from parabolic, so the band mass is rough, and so is a shallow level's depth. Only the nearest neighbours are listed, so longer bonds may be left out.", "In r²SCAN+rVV10 the crystal's bands meet or nearly do, so its step to the valence-band top is rough."]}, "run_times": {"this_property": ["Our DFT code, r²SCAN single point, 2 runs (12 atoms): 9 s (45 k-points) and 44 s (300 k-points) on 4 vCPUs (Intel Xeon 6975P-C).", "Our DFT code, r²SCAN single point with band energies, 3 runs (12 atoms): from 22 s (160 k-points, bands at 10 k-points) to 40 s (160 k-points, bands at 248 k-points) on 4 vCPUs, summing to 85 s.", "Our DFT code, HSE06 single point with band energies (12 atoms, 54 k-points, bands at 7 k-points): 5.2 min on 16 vCPUs (Intel Xeon Platinum 8488C).", "Our DFT code, HSE06 single point (12 atoms, 54 k-points): 3.8 min on 16 vCPUs (AMD EPYC).", "Our DFT code, r²SCAN DFPT permittivity and Born charges with their ground state, stopped by an error (12 atoms, 45 k-points): 6.9 min on 16 vCPUs (Intel Xeon).", "Our DFT code, HSE06 DFPT permittivity and Born charges with their ground state (12 atoms, 45 k-points): 31 min on 32 vCPUs (AMD EPYC).", "Our DFT code, r²SCAN DFPT Γ-point phonons with their ground state (12 atoms, 45 k-points): 69 min on 4 vCPUs (Intel Xeon 6975P-C).", "pydefect, finite-size charge corrections, 20 runs: 2 s each on 4 vCPUs, summing to 40 s.", "Its runs, timed or not, include those on the perfect crystal, and the semilocal search for the defect's structures."]}}